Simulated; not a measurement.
{"formula": "Bi2CuO4", "space_group": "P4/ncc", "property": "shifts of the vibrations at Γ with pressure", "method": {"name": "harmonic modes at Γ, from force constants by displacements in r²SCAN, in cells with 2% less and more volume, with the shape and atoms relaxed, in the same magnetic order", "program": "The DFT code, with our own scripts for the modes and their slopes", "known_error": "We haven't tested a magnet's slopes against measurement, but in 14 insulators without moments, half of 62 measured slopes, all under 10 cm⁻¹ per GPa, were met within 0.4."}, "notes": ["A Grüneisen parameter is −d ln ν/d ln V, and a slope is that times the frequency over the bulk modulus, both at zero pressure and 0 K.", "Under 50 cm⁻¹ neither a Grüneisen parameter nor a slope counts as a value, since a small error in the forces can change them much.", "In our tests, two codes' Grüneisen parameters differed by up to 0.15 for lines above 170 cm⁻¹, and mostly by up to 0.4 for those from 90 to 150, and none under 90 was compared. For a line near 90 cm⁻¹ that pressure softens fast, they were −5.9 and −4.4.", "Polar modes are taken at their transverse frequencies.", "The vibrations are calculated without spin–orbit coupling, which can shift them with such heavy atoms.", "The remaining notes are on the crystal's structure and ground state.", "r²SCAN can choose the wrong magnetic order, or give one to a crystal that really has none."], "caution": "The crystal's structure or ground state is in some doubt; see the notes after the results.", "structure": {"origin_choice": 2, "cell": {"a": 8.497, "c": 5.849}, "sites": [["Bi", "8f", 0.0815, 0.9185, 0.25], ["Cu", "4c", 0.25, 0.25, 0.0772], ["O", "16g", 0.0488, 0.1439, 0.0895]], "relaxed_in": "r²SCAN", "starting_structure": "a measured one from the Crystallography Open Database"}, "values": {"highest_mode_slope_cm-1_per_GPa": 2.5, "highest_mode_gruneisen_parameter": 0.26, "least_gruneisen_parameter_of_modes_from_50_cm-1": -0.18, "modes": [{"frequency_cm-1": 41, "symmetry": "Eu", "allowed_in": "infrared", "gruneisen_parameter": null, "slope_cm-1_per_GPa": null, "kinetic_energy_and_motion": "Bi 89%"}, {"frequency_cm-1": 55, "symmetry": "A1u", "allowed_in": "neither Raman nor infrared", "gruneisen_parameter": 2.8, "slope_cm-1_per_GPa": 2.5, "kinetic_energy_and_motion": "Bi 87%"}, {"frequency_cm-1": 56, "symmetry": "B1u", "allowed_in": "neither Raman nor infrared", "gruneisen_parameter": 1.7, "slope_cm-1_per_GPa": 1.6, "kinetic_energy_and_motion": "Bi 86%"}, {"frequency_cm-1": 61, "symmetry": "A2g", "allowed_in": "neither Raman nor infrared", "gruneisen_parameter": 1.8, "slope_cm-1_per_GPa": 1.8, "kinetic_energy_and_motion": "Bi 96%"}, {"frequency_cm-1": 75, "symmetry": "Eg", "allowed_in": "Raman", "gruneisen_parameter": 1.0, "slope_cm-1_per_GPa": 1.2, "kinetic_energy_and_motion": "Bi 94%"}, {"frequency_cm-1": 80, "symmetry": "B1g", "allowed_in": "Raman", "gruneisen_parameter": 1.0, "slope_cm-1_per_GPa": 1.3, "kinetic_energy_and_motion": "Bi 100%"}, {"frequency_cm-1": 89, "symmetry": "Eu", "allowed_in": "infrared", "gruneisen_parameter": 1.4, "slope_cm-1_per_GPa": 2.0, "kinetic_energy_and_motion": "Bi 87%"}, {"frequency_cm-1": 91, "symmetry": "B1u", "allowed_in": "neither Raman nor infrared", "gruneisen_parameter": 0.1, "slope_cm-1_per_GPa": 0.2, "kinetic_energy_and_motion": "Bi 98%"}, {"frequency_cm-1": 96, "symmetry": "B2u", "allowed_in": "neither Raman nor infrared", "gruneisen_parameter": 1.4, "slope_cm-1_per_GPa": 2.2, "kinetic_energy_and_motion": "Bi 95%"}, {"frequency_cm-1": 102, "symmetry": "A2u", "allowed_in": "infrared", "gruneisen_parameter": 2.0, "slope_cm-1_per_GPa": 3.3, "kinetic_energy_and_motion": "Cu 50%, Bi 30%, O 20%"}, {"frequency_cm-1": 109, "symmetry": "Eg", "allowed_in": "Raman", "gruneisen_parameter": 0.6, "slope_cm-1_per_GPa": 1.0, "kinetic_energy_and_motion": "Bi 79%"}, {"frequency_cm-1": 127, "symmetry": "Eg", "allowed_in": "Raman", "gruneisen_parameter": 0.5, "slope_cm-1_per_GPa": 1.1, "kinetic_energy_and_motion": "Bi 85%"}, {"frequency_cm-1": 127, "symmetry": "A1g", "allowed_in": "Raman", "gruneisen_parameter": 0.8, "slope_cm-1_per_GPa": 1.6, "kinetic_energy_and_motion": "Bi 76%, Cu 17%"}, {"frequency_cm-1": 130, "symmetry": "A2u", "allowed_in": "infrared", "gruneisen_parameter": 1.1, "slope_cm-1_per_GPa": 2.3, "kinetic_energy_and_motion": "Bi 82%"}, {"frequency_cm-1": 131, "symmetry": "B1g", "allowed_in": "Raman", "gruneisen_parameter": 0.2, "slope_cm-1_per_GPa": 0.4, "kinetic_energy_and_motion": "Bi 99%"}, {"frequency_cm-1": 131, "symmetry": "A2g", "allowed_in": "neither Raman nor infrared", "gruneisen_parameter": 1.2, "slope_cm-1_per_GPa": 2.6, "kinetic_energy_and_motion": "Cu 69%, Bi 23%"}, {"frequency_cm-1": 137, "symmetry": "A1g", "allowed_in": "Raman", "gruneisen_parameter": 0.1, "slope_cm-1_per_GPa": 0.3, "kinetic_energy_and_motion": "Cu 77%, Bi 19%"}, {"frequency_cm-1": 137, "symmetry": "B2g", "allowed_in": "Raman", "gruneisen_parameter": 0.8, "slope_cm-1_per_GPa": 1.7, "kinetic_energy_and_motion": "Bi 96%"}, {"frequency_cm-1": 152, "symmetry": "A1u", "allowed_in": "neither Raman nor infrared", "gruneisen_parameter": 0.4, "slope_cm-1_per_GPa": 1.0, "kinetic_energy_and_motion": "Cu 96%"}, {"frequency_cm-1": 160, "symmetry": "Eu", "allowed_in": "infrared", "gruneisen_parameter": 1.4, "slope_cm-1_per_GPa": 3.6, "kinetic_energy_and_motion": "O 66%, Cu 28%"}, {"frequency_cm-1": 164, "symmetry": "A2g", "allowed_in": "neither Raman nor infrared", "gruneisen_parameter": 0.4, "slope_cm-1_per_GPa": 1.2, "kinetic_energy_and_motion": "Bi 78%, Cu 20%"}, {"frequency_cm-1": 172, "symmetry": "B1u", "allowed_in": "neither Raman nor infrared", "gruneisen_parameter": 1.0, "slope_cm-1_per_GPa": 2.8, "kinetic_energy_and_motion": "O 87%"}, {"frequency_cm-1": 189, "symmetry": "Eg", "allowed_in": "Raman", "gruneisen_parameter": 0.55, "slope_cm-1_per_GPa": 1.7, "kinetic_energy_and_motion": "O 44%, Cu 41%, Bi 15%"}, {"frequency_cm-1": 192, "symmetry": "Eg", "allowed_in": "Raman", "gruneisen_parameter": 0.3, "slope_cm-1_per_GPa": 0.9, "kinetic_energy_and_motion": "Cu 53%, O 28%, Bi 20%"}, {"frequency_cm-1": 206, "symmetry": "Eu", "allowed_in": "infrared", "gruneisen_parameter": 0.81, "slope_cm-1_per_GPa": 2.7, "kinetic_energy_and_motion": "O 49%, Cu 45%"}, {"frequency_cm-1": 215, "symmetry": "Eu", "allowed_in": "infrared", "gruneisen_parameter": 0.2, "slope_cm-1_per_GPa": 0.7, "kinetic_energy_and_motion": "Cu 47%, O 29%, Bi 24%"}, {"frequency_cm-1": 236, "symmetry": "A2u", "allowed_in": "infrared", "gruneisen_parameter": 0.65, "slope_cm-1_per_GPa": 2.5, "kinetic_energy_and_motion": "O 71%, Cu 23%"}, {"frequency_cm-1": 263, "symmetry": "A1g", "allowed_in": "Raman", "gruneisen_parameter": 1.09, "slope_cm-1_per_GPa": 4.7, "kinetic_energy_and_motion": "O 92%"}, {"frequency_cm-1": 280, "symmetry": "B1g", "allowed_in": "Raman", "gruneisen_parameter": 0.7, "slope_cm-1_per_GPa": 3.2, "kinetic_energy_and_motion": "O 100%"}, {"frequency_cm-1": 288, "symmetry": "B2g", "allowed_in": "Raman", "gruneisen_parameter": 1.54, "slope_cm-1_per_GPa": 7.2, "kinetic_energy_and_motion": "O 98%"}, {"frequency_cm-1": 288, "symmetry": "Eg", "allowed_in": "Raman", "gruneisen_parameter": 1.05, "slope_cm-1_per_GPa": 4.9, "kinetic_energy_and_motion": "O 69%, Cu 27%"}, {"frequency_cm-1": 296, "symmetry": "A1u", "allowed_in": "neither Raman nor infrared", "gruneisen_parameter": 0.1, "slope_cm-1_per_GPa": 0.5, "kinetic_energy_and_motion": "O 89%"}, {"frequency_cm-1": 304, "symmetry": "A2g", "allowed_in": "neither Raman nor infrared", "gruneisen_parameter": 0.9, "slope_cm-1_per_GPa": 4.5, "kinetic_energy_and_motion": "O 94%"}, {"frequency_cm-1": 310, "symmetry": "Eg", "allowed_in": "Raman", "gruneisen_parameter": 0.79, "slope_cm-1_per_GPa": 4.0, "kinetic_energy_and_motion": "O 93%"}, {"frequency_cm-1": 320, "symmetry": "Eu", "allowed_in": "infrared", "gruneisen_parameter": 0.46, "slope_cm-1_per_GPa": 2.4, "kinetic_energy_and_motion": "O 86%"}, {"frequency_cm-1": 320, "symmetry": "B1u", "allowed_in": "neither Raman nor infrared", "gruneisen_parameter": 0.9, "slope_cm-1_per_GPa": 4.7, "kinetic_energy_and_motion": "O 99%; stretches Cu–O"}, {"frequency_cm-1": 326, "symmetry": "B2u", "allowed_in": "neither Raman nor infrared", "gruneisen_parameter": 0.78, "slope_cm-1_per_GPa": 4.1, "kinetic_energy_and_motion": "O 100%"}, {"frequency_cm-1": 355, "symmetry": "B1g", "allowed_in": "Raman", "gruneisen_parameter": 0.55, "slope_cm-1_per_GPa": 3.2, "kinetic_energy_and_motion": "O 100%"}, {"frequency_cm-1": 387, "symmetry": "A2u", "allowed_in": "infrared", "gruneisen_parameter": 0.46, "slope_cm-1_per_GPa": 2.9, "kinetic_energy_and_motion": "O 97%"}, {"frequency_cm-1": 401, "symmetry": "A2g", "allowed_in": "neither Raman nor infrared", "gruneisen_parameter": 0.37, "slope_cm-1_per_GPa": 2.4, "kinetic_energy_and_motion": "O 97%"}, {"frequency_cm-1": 401, "symmetry": "B2u", "allowed_in": "neither Raman nor infrared", "gruneisen_parameter": 1.09, "slope_cm-1_per_GPa": 7.1, "kinetic_energy_and_motion": "O 100%; stretches Cu–O"}, {"frequency_cm-1": 406, "symmetry": "Eu", "allowed_in": "infrared", "gruneisen_parameter": 0.48, "slope_cm-1_per_GPa": 3.1, "kinetic_energy_and_motion": "O 84%, Cu 15%"}, {"frequency_cm-1": 407, "symmetry": "A1g", "allowed_in": "Raman", "gruneisen_parameter": 0.03, "slope_cm-1_per_GPa": 0.2, "kinetic_energy_and_motion": "O 97%"}, {"frequency_cm-1": 410, "symmetry": "Eg", "allowed_in": "Raman", "gruneisen_parameter": 0.4, "slope_cm-1_per_GPa": 2.7, "kinetic_energy_and_motion": "O 87%"}, {"frequency_cm-1": 430, "symmetry": "B1u", "allowed_in": "neither Raman nor infrared", "gruneisen_parameter": -0.18, "slope_cm-1_per_GPa": -1.3, "kinetic_energy_and_motion": "O 98%"}, {"frequency_cm-1": 445, "symmetry": "B2g", "allowed_in": "Raman", "gruneisen_parameter": 0.65, "slope_cm-1_per_GPa": 4.7, "kinetic_energy_and_motion": "O 100%; stretches Cu–O"}, {"frequency_cm-1": 451, "symmetry": "Eg", "allowed_in": "Raman", "gruneisen_parameter": 0.48, "slope_cm-1_per_GPa": 3.5, "kinetic_energy_and_motion": "O 80%, Cu 19%; stretches Cu–O"}, {"frequency_cm-1": 458, "symmetry": "Eu", "allowed_in": "infrared", "gruneisen_parameter": 0.61, "slope_cm-1_per_GPa": 4.5, "kinetic_energy_and_motion": "O 78%, Cu 21%; stretches Cu–O"}, {"frequency_cm-1": 461, "symmetry": "B1g", "allowed_in": "Raman", "gruneisen_parameter": 0.0, "slope_cm-1_per_GPa": 0.0, "kinetic_energy_and_motion": "O 99%"}, {"frequency_cm-1": 481, "symmetry": "A1u", "allowed_in": "neither Raman nor infrared", "gruneisen_parameter": 0.12, "slope_cm-1_per_GPa": 0.9, "kinetic_energy_and_motion": "O 96%"}, {"frequency_cm-1": 499, "symmetry": "Eu", "allowed_in": "infrared", "gruneisen_parameter": 0.89, "slope_cm-1_per_GPa": 7.2, "kinetic_energy_and_motion": "O 85%; stretches Cu–O"}, {"frequency_cm-1": 522, "symmetry": "A1u", "allowed_in": "neither Raman nor infrared", "gruneisen_parameter": 0.57, "slope_cm-1_per_GPa": 4.8, "kinetic_energy_and_motion": "O 100%; stretches Cu–O"}, {"frequency_cm-1": 523, "symmetry": "Eg", "allowed_in": "Raman", "gruneisen_parameter": 0.43, "slope_cm-1_per_GPa": 3.6, "kinetic_energy_and_motion": "O 95%; stretches Cu–O"}, {"frequency_cm-1": 533, "symmetry": "Eu", "allowed_in": "infrared", "gruneisen_parameter": 0.07, "slope_cm-1_per_GPa": 0.6, "kinetic_energy_and_motion": "O 95%"}, {"frequency_cm-1": 535, "symmetry": "A2g", "allowed_in": "neither Raman nor infrared", "gruneisen_parameter": 0.17, "slope_cm-1_per_GPa": 1.5, "kinetic_energy_and_motion": "O 99%; stretches Cu–O"}, {"frequency_cm-1": 542, "symmetry": "A2u", "allowed_in": "infrared", "gruneisen_parameter": 0.24, "slope_cm-1_per_GPa": 2.1, "kinetic_energy_and_motion": "O 97%; stretches Cu–O"}, {"frequency_cm-1": 556, "symmetry": "B2g", "allowed_in": "Raman", "gruneisen_parameter": 0.3, "slope_cm-1_per_GPa": 2.7, "kinetic_energy_and_motion": "O 98%"}, {"frequency_cm-1": 570, "symmetry": "Eg", "allowed_in": "Raman", "gruneisen_parameter": 0.43, "slope_cm-1_per_GPa": 4.0, "kinetic_energy_and_motion": "O 88%; stretches Cu–O"}, {"frequency_cm-1": 573, "symmetry": "A1g", "allowed_in": "Raman", "gruneisen_parameter": 0.45, "slope_cm-1_per_GPa": 4.2, "kinetic_energy_and_motion": "O 99%; stretches Cu–O"}, {"frequency_cm-1": 584, "symmetry": "B2u", "allowed_in": "neither Raman nor infrared", "gruneisen_parameter": 0.26, "slope_cm-1_per_GPa": 2.5, "kinetic_energy_and_motion": "O 95%"}], "bulk_modulus_GPa": 62, "percent_change_of_axes_for_1_percent_of_volume": {"a": 0.33, "c": 0.35}}, "ground_state": {"method": "r²SCAN", "program": "dft", "energy_above_hull_meV_per_atom": 0, "magnetic_order": "antiferromagnetic"}, "notes_on_the_results": {"notes": ["A separate calculation of its harmonic spectrum, by frozen waves, found no imaginary mode at its own wavevectors.", "The remaining notes are on the crystal's structure and ground state.", "Without a U, the gap in r²SCAN of a compound with moments on an open d shell can be several times too narrow."]}, "run_times": {"this_property": ["r²SCAN relaxation in a fixed cell, 5 runs (28 atoms, 90 k-points, spin-polarised): from 49 s (1 step) to 2.0 min (5 steps) on 16 vCPUs (AMD EPYC), summing to 7.2 min.", "r²SCAN finite-difference Γ-point phonons with their ground state, 4 runs (28 atoms, spin-polarised): from 27 min (54 k-points) to 67 min (192 k-points) on 16 vCPUs (AMD EPYC), summing to 3.4 h.", "Together these used 57 vCPU-hours."]}}